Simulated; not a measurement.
{"formula": "CsUBr6", "space_group": "R-3m", "property": "effective masses", "method": {"name": "r²SCAN+U without spin–orbit coupling or phonons, as the bare bands' conductivity masses, averaged over each edge's carriers at 300 K", "program": "The DFT code and BoltzTraP2 26.3.1", "known_error": "We have no test on magnets or on bands as narrow as its electrons', whose masses depend strongly on the functional and the U, and whose real carriers often hop as small polarons."}, "notes": ["A carrier's mass is the harmonic mean over directions.", "The distance to the next band is the least at one k-point, among the states within 0.1 eV of the edge.", "The masses are averaged over magnetic domains.", "The moments are held in their order, which a real crystal may have lost at 300 K. Another order, even of nearly the same energy, can halve or double a heavy mass.", "These masses can depend strongly on the U, and with the same U two codes differed by a quarter in one of our tests. Real carriers in such a crystal may hop as small polarons, which are left out.", "In reality an actinide's 5f bands are much changed by spin–orbit coupling and by correlation, which are left out, so the figures for any edge that is made of them are only a rough guide.", "The remaining notes are on the crystal's structure and ground state.", "The ground state's moments on uranium are the spins alone, without the orbital moments that spin–orbit coupling brings. The real moments on uranium, and their order, may be quite different, or they may vanish.", "In our tests on UO₂, CeO₂ and CeF₃, the gap in r²SCAN+U was about 1 to 3 eV too narrow (against the measured gaps in Chen and Kaltsoyannis, J. Phys. Chem. C 126, 11426, 2022; Lukens et al., Chemical Science, 2023; and Itoh et al., Journal of Luminescence, 2009).", "With spin–orbit coupling a gap in r²SCAN+U is usually too narrow, so it needn't be nearer the real one than the gap without.", "r²SCAN+U can choose the wrong magnetic order, or give one to a crystal that really has none."], "structure": {"cell": {"a": 7.567, "c": 20.707}, "sites": [["Cs", "3a", 0, 0, 0], ["U", "3b", 0, 0, 0.5], ["Br", "18h", 0.1671, 0.8329, 0.4245]], "relaxed_in": "r²SCAN+U (U = 1 eV on uranium)", "starting_structure": "a calculated one from the Open Quantum Materials Database"}, "values": {"electron_mass_mₑ": 5.0, "electron_masses_by_direction_mₑ": {"in the ab plane": 3.5, "along c": 39}, "electron_density_of_states_mass_mₑ": 7.5, "effective_density_of_conduction_states_at_300_K_per_cm3": 5.1e+20, "distance_to_the_next_conduction_band_of_its_spin_eV": 0.0, "hole_mass_mₑ": 2.6, "hole_masses_by_direction_mₑ": {"in the ab plane": 2.8, "along c": 2.3}, "hole_density_of_states_mass_mₑ": 6.3, "effective_density_of_valence_states_at_300_K_per_cm3": 3.9e+20, "distance_to_the_next_valence_band_of_its_spin_eV": 0.0}, "ground_state": {"method": "r²SCAN+U", "program": "dft", "energy_above_hull_meV_per_atom": 25, "magnetic_order": "antiferromagnetic"}, "notes_on_the_results": {"notes": ["Two bands of one spin meet at the valence top, to within 5 meV.", "The magnetic cell is twice as large as the crystal's primitive cell. That folds the bands, so the next band can be the same one, brought from another wavevector.", "The remaining notes are on the crystal's structure and ground state.", "The crystal lies 25 meV per atom above another structure of this formula, one built by analogy with a form of CsUCl₆, in space group R-3m too but with its atoms arranged differently.", "The spins lie 7.6 Å or more apart and hardly couple, so they would be paramagnetic at all but the lowest temperatures."]}, "run_times": {"this_property": ["r²SCAN+U single point with band energies, 6 runs (16 atoms, 64 k-points, spin-polarised): from 38 s (bands at 28 k-points) to 6.2 min (bands at 264 k-points) on 16 vCPUs (Intel Xeon), summing to 18 min.", "BoltzTraP2, band interpolation and Boltzmann transport (16 atoms, 20 bands, 551 irreducible k-points): 14 s on 4 vCPUs (AMD EPYC).", "Together these used 4.7 vCPU-hours."]}}